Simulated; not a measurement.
{"formula": "Mn3CrTe4", "space_group": "P-3m1", "property": "electric field gradients and quadrupole couplings", "method": {"name": "r²SCAN", "program": "dft", "known_error": "In our tests on 74 crystals, none a known magnet or with a U, 83 quadrupole couplings lay typically 10% from the measured ones, but small ones can be far off, and in four salts with nearly degenerate d orbitals Fe's Mössbauer splittings were mostly 1.6 to 3 times too large."}, "notes": ["The gradients are for atoms at rest. Vzz is the tensor's principal value of largest size. A coupling is the size of eQVzz/h, for the isotope's tabulated quadrupole moment Q (Stone, IAEA, INDC(NDS)-0833, 2021). A site's number counts its element's sites in the structure's order.", "Spin–orbit coupling is left out, which can move the gradients at and beside Te. In our tests it moved some heavy elements' by next to nothing, and Bi's in Bi₂Se₃ by over half.", "The gradients are those of the magnetic state, whose order, uneven filling of the orbitals or slight distortion can give a site a gradient or an asymmetry that the structure's symmetry forbids. Where it makes a site's atoms differ, the largest is given. An NQR line leaves out the hyperfine field of that order, which would split it.", "The remaining notes are on the crystal's structure and ground state.", "r²SCAN can give a metal moments that are too large, or that the real one lacks, and can choose the wrong order.", "r²SCAN's large moments on Mn made several metals' volumes over 5% too large in our tests.", "r²SCAN puts the magnetic metals Cr, Fe and Co too low in energy beside many of their compounds, so this crystal's energy above the hull may be too high."], "caution": "Some of these results are doubtful; see the notes after them.", "values": {"sites": {"Mn1": {"Vzz_1e21_V_per_m2": -0.43, "asymmetry": 0.0, "Vzz_axis": "along c", "isotope": "55Mn", "quadrupole_coupling_size_MHz": 3.45, "highest_NQR_line_MHz": 1.04}, "Mn2": {"Vzz_1e21_V_per_m2": -0.53, "asymmetry": 0.0, "Vzz_axis": "along c (towards a neighbouring Cr)", "isotope": "55Mn", "quadrupole_coupling_size_MHz": 4.22, "highest_NQR_line_MHz": 1.27}, "Cr": {"Vzz_1e21_V_per_m2": -0.63, "asymmetry": 0.0, "isotope": "53Cr", "quadrupole_coupling_size_MHz": 2.3, "highest_NQR_line_MHz": 1.15}, "Te1": {"Vzz_1e21_V_per_m2": -2.47, "asymmetry": 0.0}, "Te2": {"Vzz_1e21_V_per_m2": -0.58, "asymmetry": 0.0}}}, "structure": {"cell": {"a": 4.117, "c": 13.09}, "sites": [["Mn", "1a", 0, 0, 0], ["Mn", "2c", 0, 0, 0.2528], ["Cr", "1b", 0, 0, 0.5], ["Te", "2d", "1/3", "2/3", 0.1263], ["Te", "2d", "1/3", "2/3", 0.6207]], "relaxed_in": "r²SCAN", "starting_structure": "a calculated one from the Materials Project"}, "ground_state": {"method": "r²SCAN", "program": "dft", "energy_above_hull_meV_per_atom": 77, "magnetic_order": "ferrimagnetic"}, "notes_on_the_results": {"notes": ["By Löwdin's projections, Mn1's d orbitals hold 5.45 electrons, and dxy + dx²−y² − (dxz + dyz)/2 − dz² is −0.01, with z along the axis of Vzz; Mn2's d orbitals hold 5.46 electrons, and dxy + dx²−y² − (dxz + dyz)/2 − dz² is −0.03, with z along the axis of Vzz. These counts move charge from anions to cations, so they compare only between sites with like neighbours, and to about 0.03 electron. A positive imbalance makes Vzz more positive, but uneven p orbitals, which aren't counted, often outweigh it.", "At Cr, Te1 and Te2, a coarser mesh of k-points may change the gradient by up to a quarter, or by 0.04 × 10²¹ V/m² where it is small."]}, "run_times": {"this_property": ["r²SCAN single point with electric field gradients, 2 runs (8 atoms, spin-polarised): 59 s (1,215 k-points) and 1.7 min (2,800 k-points) on 16 vCPUs (Intel Xeon).", "r²SCAN single point (8 atoms, 576 k-points, spin-polarised): 39 s on 16 vCPUs (Intel Xeon).", "Together these used 53 vCPU-minutes."]}}